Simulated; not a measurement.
{"formula": "ZnAl2S4", "space_group": "Fd-3m", "property": "surface energy and band edges", "of": {"face": "(3 1 1)", "terminations": ["2 S (out of 3 S), with S at 0.20 Å beneath it as cut", "S (out of 3 S), with Al at 0.67 Å beneath it as cut"]}, "method": {"name": "r²SCAN on a slab", "program": "dft"}, "notes": ["The cut shares one plane's atoms unevenly between the two sides, and a face that ends in a whole plane can have very different values.", "The cut breaks 9.6 Al–S (2.41 Å) and 3.6 Zn–S (2.33 Å) bonds per nm², for the two new faces together.", "The slab's two sides differ, so its energy and stress are their means, and any pair of numbers is in the order of the terminations.", "The slab is bare and stoichiometric. A learned potential (PET-OMat) chose its cut.", "The remaining notes are on the crystal's structure and ground state.", "The gap in r²SCAN is typically 20 to 30% too narrow, by our tests."], "caution": "Some of these results are doubtful; see the notes after them.", "structure": {"origin_choice": 2, "cell": {"a": 10.017}, "sites": [["Zn", "8a", 0.125, 0.125, 0.125], ["Al", "16d", 0.5, 0.5, 0.5], ["S", "32e", 0.2593, 0.2593, 0.2593]], "relaxed_in": "r²SCAN", "starting_structure": "a measured one from the Crystallography Open Database", "slab": {"atoms": 84, "thickness_A": 18.1, "surface_cell": {"a": 7.08, "b": 12.27, "gamma": 106.8}}}, "values": {"mean_surface_energy_J_per_m2": null, "ionisation_energy_eV": null, "electron_affinity_eV": null}, "ground_state": {"method": "r²SCAN", "program": "dft", "energy_above_hull_meV_per_atom": 0, "magnetic_order": "none"}, "notes_on_the_results": {"notes": ["As cut, the slab has an electric field inside, from a polar cut or from charge that passes between its sides, and it wasn't relaxed. Another termination of this face needn't have one. Such a field tilts a slab's levels, and makes its energy depend on its thickness. So its figures are unreliable, and none is given as a value."], "on_the_method": {"known_error": "None applies, since it gives no value."}}, "run_times": {"this_property": ["The learned potential PET-OMat, first guess at the structure, which DFT may not use (14 atoms): 8 s on 4 vCPUs (AMD EPYC).", "The learned potential PET-OMat, screening and relaxations of candidate slabs, 4 runs (at most 128 atoms): from 78 s (1 face) to 5.7 min (8 faces) on 16 vCPUs, summing to 12 min.", "r²SCAN single point, 14 runs: from 18 s (84 atoms, 2 k-points, cell with vacuum) to 3.2 min (84 atoms, 40 k-points, cell with vacuum) on 16 vCPUs (AMD EPYC), summing to 16 min.", "r²SCAN single point, 8 runs: from 6 s (14 atoms, 48 k-points) to 2.0 min (14 atoms, 880 k-points) on 4 vCPUs, summing to 6.0 min.", "r²SCAN single point (84 atoms, 6 k-points, cell with vacuum): 4 s on one H100 GPU.", "r²SCAN relaxation in a fixed cell (84 atoms, 6 k-points, cell with vacuum, 6 steps): 5 s on one H100 GPU.", "r²SCAN relaxation in a fixed cell, 5 runs (cell with vacuum): from 31 s (56 atoms, 6 k-points, 5 steps) to 2.5 min (168 atoms, 4 k-points, 6 steps) on 16 vCPUs (AMD EPYC), summing to 7.3 min.", "r²SCAN single point with band energies, 3 runs (bands at 14 k-points, cell with vacuum): from 90 s (84 atoms, 6 k-points) to 3.9 min (168 atoms, 4 k-points) on 16 vCPUs (AMD EPYC), summing to 7.8 min.", "r²SCAN single point with band energies, 2 runs (14 atoms, bands at 1 k-point): 8 s (3×3×3 k-mesh) and 9 s (4×4×4 k-mesh) on 4 vCPUs (AMD EPYC).", "HSE06 single point with band energies (14 atoms, 4×4×4 k-mesh, bands at 1 k-point): 24 s on 16 vCPUs (Intel Xeon).", "HSE06 single point, 3 runs (cell with vacuum): from 5.8 min (56 atoms, 2 k-points) to 9.6 min (84 atoms, 2 k-points) on 16 vCPUs (AMD EPYC), summing to 21 min.", "Together these used 18 vCPU-hours and 9 s of an H100.", "These runs were for 5 cuts of its faces together."]}}